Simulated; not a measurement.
{"formula": "WC", "space_group": "P-6m2", "property": "relaxed structure and ground state", "method": {"name": "B3LYP", "program": "dft", "in_general": "The crystal is relaxed with density functional theory in a plane-wave PAW code, using B3LYP, a hybrid functional that was fitted to molecules, with a fifth of exact exchange, with spin. DFT starts from a learned potential's guess (PET-MAD or PET-OMat) where that lies near the starting structure, and from the starting structure too where the guess goes far. A few collinear magnetic orders are tried wherever a moment survives, and the relaxation keeps the starting symmetry unless such an order lowers it. All this is at 0 K, for perfectly ordered crystals, without zero-point energy, spin–orbit coupling, a Hubbard U or long-range dispersion forces. Here r²SCAN relaxes each crystal first and searches its magnetic orders. B3LYP then relaxes it again on a coarser k-mesh, and its energy is corrected to the usual mesh by the change that r²SCAN shows between the two. In HSE06, where we tested it, that leaves an error of about 2 meV per atom in an insulator, and up to 20 in a metal. Where both functionals give a crystal no moments and a gap of over 0.15 eV, and r²SCAN shows that the coarser mesh displaces its structure, that is corrected in the same way."}, "notes": ["B3LYP began from r²SCAN's result, and ran on a coarser k-mesh. Its energy is corrected to the usual mesh by the change that r²SCAN shows between the two, which in a metal leaves it uncertain by 5 to 20 meV per atom."], "values": {"volume_Å3_per_atom": 10.6, "density_g_per_cm3": 15.34, "formation_energy_eV_per_atom": -0.082, "band_gap_eV": 0.0, "magnetic_order": "none"}, "structure": {"cell": {"a": 2.931, "c": 2.85}, "sites": [["W", "1a", 0, 0, 0], ["C", "1d", "1/3", "2/3", 0.5]], "relaxed_in": "B3LYP", "starting_structure": "a measured one from the Crystallography Open Database", "before_relaxation": {"space_group": "P-6m2", "cell": {"a": 2.906, "c": 2.838}, "sites": [["W", "1a", 0, 0, 0], ["C", "1d", "1/3", "2/3", 0.5]]}}, "measured": ["Measured at 300 K: a = 2.906 Å and c = 2.838 Å (Litasov et al., Journal of Applied Physics, 2010; COD 1501516). The relaxed volume is 2.2% larger."], "notes_on_the_results": {"notes": ["Relaxed WC: space group P-6m2, 2 atoms in the primitive cell, 10.60 Å³ per atom, 15.34 g/cm³", "Neighbours: W has 6 C at 2.21 Å and 8 W (2 at 2.85 and 6 at 2.93 Å) [WC₆ trigonal prism]. C has 6 W at 2.21 Å.", "Formation energy: −0.082 eV per atom, from bcc W (space group Im-3m) and graphite (space group P6_3/mmc).", "Magnetism: no moments. No lower state with moments came from a search in r²SCAN, or from a start with high spins in B3LYP.", "r²SCAN had relaxed the crystal to 10.42 Å³ per atom.", "Band gap (B3LYP): none, so it is a metal."]}, "run_times": {"this_calculation": ["r²SCAN single point, 6 runs (2 atoms): from 2 s (15×15×15 k-mesh, light settings) to 10 s (15×15×15 k-mesh, spin-polarised, light settings) on 4 vCPUs (Intel Xeon), summing to 32 s.", "r²SCAN relaxation, 2 runs (2 atoms): 22 s (23×23×23 k-mesh, 4 steps) and 23 s (5,202 k-points, 6 steps) on 4 vCPUs (Intel Xeon).", "B3LYP single point, 3 runs (2 atoms, 14×14×14 k-mesh): from 76 s to 3.5 min (both of those: spin-polarised) on 16 vCPUs (Intel Xeon), summing to 6.9 min.", "B3LYP relaxation (2 atoms, 14×14×14 k-mesh, 5 steps): 7.1 min on 16 vCPUs (Intel Xeon).", "Together these used 3.8 vCPU-hours."]}}